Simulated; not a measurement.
{"material": "amorphous Mg₀.₇Si₀.₃O₀.₉₅N₀.₂₄ on InAlAs₂", "family": "amorphous insulators on silicon, germanium and other cubic channels", "design": {"channel": "InAlAs2", "host": "Mg", "guest": "Si", "share": 0.3, "nitrogen": 0.2}, "what": "one periodic stack of amorphous Mg₀.₇Si₀.₃O₀.₉₅N₀.₂₄ and InAlAs₂(001), with two interfaces", "formula": "Al24In24Mg58As40N22O87Si25", "method": "A stack is periodic, with two abrupt interfaces on InAlAs₂(001), and has no native oxide, interlayer, hydrogen or fixed charge. Both of the channel's faces end in Al and In. The insulator has just enough extra anions to take the electrons of the faces' cut bonds. The channel is an unstrained, ordered cell of eight atoms, and not a random alloy. The insulator was melted and quenched between the faces by the learned potential PET-MAD, with every mass set to 25 u, under restraints that keep the channel whole, its back bonds free of anions, the anions apart and the film unpolarised. Then r²SCAN relaxed it for up to about eight steps at one k-point, with the channel's inner planes held, and lined up the two sides by the potentials at their atoms. The insulator's edges are medians over 6 cells of the glass alone, which PET-MAD quenched and r²SCAN relaxed. They are from PBE0 with 1/ε∞ of exact exchange, in one snapshot of PET-MAD's zero-point and 300 K vibrations. The channel's edges are HSE06's at r²SCAN's lattice, with the valence edge raised as spin–orbit coupling raises r²SCAN's. The code is our DFT code, but for the channel's lattice and spin–orbit shift and the glass's ε∞, which are VASP's.", "check_against_measurements": {"summary": "This method failed its check, against internal photoemission from one group on 12 channels and photoemission from seven groups on silicon. Between channels, a change in the insulator's conduction edge over the channel's valence edge was 0.68 eV off (root mean square), where 0.5 was allowed and predicting no change gives 0.70. A change of insulator was 0.69 eV off for electrons, against 0.64, and 0.87 for holes, against 0.92. Without silica, both were about twice as far off as predicting no change. Against internal photoemission, the conduction edges of insulators other than silica lay 0.5 eV too low on silicon, on average, and 0.5 eV too high on germanium. Barriers for holes were 0.7 eV too high on average, and Al₂O₃'s and HfO₂'s on silicon 0.9 to 2.3 eV too high. Nine of the alloy channels weren't compared, SiGe among them. The channel's gap, which the barrier for electrons subtracts, is unchecked, as are the density, the permittivity and the bonds.", "properties": {}}, "caveats": ["The potential feels no long-range field, and it sets where the ions near the interface end up, and so the interface's dipole. Melting eight pairs again in r²SCAN moved their mean barriers by up to 0.7 eV, and the standard errors leave that out.", "A stack has a gap if r²SCAN gives it over 0.3 eV at its one k-point. The others are averaged in, and the mean is unsound if they are the majority.", "By our own rule, a cell is partly crystallised if its cations' strongest Bragg peak is over half a perfect crystal's. Glassy ones have 0.15 to 0.4 of it, and some lie between.", "The hybrid's gaps of these glasses can miss those of real films by about 2 eV either way. Silica's is 9.9 eV against a measured 8.9 (Afanas'ev and Stesmans, 2000)."], "this_stack": {"electron_barrier_ev": 1.686, "hole_barrier_ev": 2.341, "r2scan_gap_at_one_k_point_ev": 1.889}, "mean_of_all_stacks": {"electron_barrier_ev": 1.688, "hole_barrier_ev": 2.33, "percent_with_a_gap": 90.0}, "partly_crystallised": false, "strongest_bragg_peak_of_the_cations": 0.131, "mean_atom_of_the_channel_faces": {"bonds_to_insulator_anions": 1.938, "bonds_to_insulator_cations": 0.438, "bonds_along_the_face": 0.0, "share_with_under_four_bonds": 0.062}, "largest_force_left_ev_angstrom": 0.073, "quench_ps": 13.8, "structure_from_learned_potential": {"lattice_angstrom": [[11.771, 0.0, 0.0], [0.0, 11.771, 0.0], [0.0, 0.0, 33.646]], "sites_fractional": [["Al", 0.0525, 0.0339, 0.4385], ["In", 0.2703, 0.2547, 0.4314], ["Al", 0.0105, 0.514, 0.4435], ["In", 0.3102, 0.8122, 0.431], ["Al", 0.5224, 0.009, 0.4339], ["In", 0.7245, 0.2275, 0.4328], ["Al", 0.507, 0.502, 0.441], ["In", 0.7191, 0.7061, 0.4416], ["As", 0.1162, 0.385, 0.3966], ["As", 0.4028, 0.1286, 0.3896], ["As", 0.1275, 0.8834, 0.3933], ["As", 0.3943, 0.6298, 0.3962], ["As", 0.614, 0.3802, 0.3926], ["As", 0.8935, 0.1257, 0.3971], ["As", 0.6278, 0.8658, 0.3944], ["As", 0.8944, 0.634, 0.3981], ["Al", 0.0022, 0.2542, 0.352], ["In", 0.2565, 0.0086, 0.3481], ["Al", 0.0061, 0.756, 0.3509], ["In", 0.2524, 0.5075, 0.3515], ["Al", 0.5068, 0.2567, 0.3474], ["In", 0.7575, 0.0015, 0.3513], ["Al", 0.5064, 0.7511, 0.3499], ["In", 0.7585, 0.5057, 0.3512], ["As", 0.1142, 0.125, 0.3061], ["As", 0.3858, 0.375, 0.3061], ["As", 0.1142, 0.625, 0.3061], ["As", 0.3858, 0.875, 0.3061], ["As", 0.6142, 0.125, 0.3061], ["As", 0.8858, 0.375, 0.3061], ["As", 0.6142, 0.625, 0.3061], ["As", 0.8858, 0.875, 0.3061], ["Al", 0.0, 0.0, 0.2624], ["In", 0.25, 0.25, 0.2624], ["Al", 0.0, 0.5, 0.2624], ["In", 0.25, 0.75, 0.2624], ["Al", 0.5, 0.0, 0.2624], ["In", 0.75, 0.25, 0.2624], ["Al", 0.5, 0.5, 0.2624], ["In", 0.75, 0.75, 0.2624], ["As", 0.1142, 0.375, 0.2187], ["As", 0.3858, 0.125, 0.2187], ["As", 0.1142, 0.875, 0.2187], ["As", 0.3858, 0.625, 0.2187], ["As", 0.6142, 0.375, 0.2187], ["As", 0.8858, 0.125, 0.2187], ["As", 0.6142, 0.875, 0.2187], ["As", 0.8858, 0.625, 0.2187], ["Al", 0.0, 0.25, 0.1749], ["In", 0.25, 0.0, 0.1749], ["Al", 0.0, 0.75, 0.1749], ["In", 0.25, 0.5, 0.1749], ["Al", 0.5, 0.25, 0.1749], ["In", 0.75, 0.0, 0.1749], ["Al", 0.5, 0.75, 0.1749], ["In", 0.75, 0.5, 0.1749], ["As", 0.1142, 0.125, 0.1312], ["As", 0.3858, 0.375, 0.1312], ["As", 0.1142, 0.625, 0.1312], ["As", 0.3858, 0.875, 0.1312], ["As", 0.6142, 0.125, 0.1312], ["As", 0.8858, 0.375, 0.1312], ["As", 0.6142, 0.625, 0.1312], ["As", 0.8858, 0.875, 0.1312], ["Al", 0.0005, 0.998, 0.0888], ["In", 0.25, 0.2522, 0.0882], ["Al", 0.9965, 0.5058, 0.0877], ["In", 0.2485, 0.7465, 0.0843], ["Al", 0.4984, 0.9999, 0.0895], ["In", 0.7498, 0.2499, 0.0848], ["Al", 0.5043, 0.4983, 0.0838], ["In", 0.75, 0.7435, 0.085], ["As", 0.1016, 0.3699, 0.0464], ["As", 0.3921, 0.1267, 0.0456], ["As", 0.0947, 0.8685, 0.0416], ["As", 0.3869, 0.6218, 0.0368], ["As", 0.617, 0.3695, 0.0323], ["As", 0.8908, 0.1165, 0.0445], ["As", 0.6012, 0.8725, 0.0459], ["As", 0.8879, 0.6175, 0.0383], ["Al", 0.0105, 0.2304, 0.9989], ["In", 0.2277, 0.0151, 0.0098], ["Al", 0.9567, 0.779, 0.9907], ["In", 0.2605, 0.4594, 0.0053], ["Al", 0.549, 0.1846, 0.9972], ["In", 0.7592, 0.9756, 0.0054], ["Al", 0.4619, 0.7993, 0.9951], ["In", 0.8062, 0.4453, 0.9933], ["N", 0.4815, 0.4712, 0.9149], ["Si", 0.5347, 0.8046, 0.9079], ["N", 0.7101, 0.5568, 0.7562], ["Mg", 0.2347, 0.3593, 0.5936], ["O", 0.5913, 0.0522, 0.7651], ["O", 0.8269, 0.1741, 0.7508], ["N", 0.7414, 0.7181, 0.5107], ["Mg", 0.1543, 0.1404, 0.5057], ["O", 0.9875, 0.9591, 0.7635], ["Mg", 0.8393, 0.0053, 0.5802], ["O", 0.1916, 0.0803, 0.5599], ["Mg", 0.2172, 0.2267, 0.9385], ["N", 0.5095, 0.6402, 0.6268], ["N", 0.9152, 0.3026, 0.9613], ["O", 0.4513, 0.0142, 0.689], ["Mg", 0.1388, 0.6104, 0.9279], ["Si", 0.0787, 0.0014, 0.731], ["N", 0.8319, 0.8487, 0.9681], ["N", 0.6126, 0.5788, 0.469], ["O", 0.9205, 0.4911, 0.4841], ["O", 0.2434, 0.123, 0.6605], ["Mg", 0.6212, 0.3893, 0.5065], ["O", 0.3346, 0.9015, 0.5455], ["O", 0.8833, 0.7392, 0.8888], ["O", 0.1114, 0.6856, 0.8752], ["Si", 0.2006, 0.9977, 0.8834], ["O", 0.0168, 0.0573, 0.6917], ["O", 0.8229, 0.06, 0.9046], ["O", 0.6976, 0.119, 0.5708], ["Mg", 0.3804, 0.0085, 0.6328], ["Mg", 0.1447, 0.6464, 0.601], ["O", 0.1113, 0.4772, 0.5855], ["Mg", 0.5215, 0.5715, 0.8647], ["O", 0.901, 0.147, 0.8386], ["Mg", 0.8533, 0.5373, 0.6755], ["Mg", 0.0829, 0.3469, 0.6612], ["O", 0.2591, 0.347, 0.6495], ["Mg", 0.2945, 0.0773, 0.719], ["O", 0.9127, 0.5869, 0.5753], ["Si", 0.748, 0.4484, 0.9003], ["Mg", 0.2442, 0.1364, 0.7994], ["O", 0.2858, 0.5856, 0.9085], ["O", 0.725, 0.855, 0.5806], ["O", 0.6731, 0.0982, 0.8459], ["Mg", 0.1882, 0.8385, 0.6593], ["O", 0.5064, 0.9404, 0.8222], ["Mg", 0.5024, 0.8524, 0.6951], ["O", 0.3447, 0.7705, 0.6767], ["Mg", 0.4006, 0.3547, 0.752], ["N", 0.9009, 0.6502, 0.7182], ["Mg", 0.7195, 0.2697, 0.6659], ["O", 0.7253, 0.3265, 0.81], ["O", 0.307, 0.695, 0.6003], ["Si", 0.6535, 0.4604, 0.7253], ["Mg", 0.4842, 0.8813, 0.514], ["N", 0.8782, 0.6774, 0.8033], ["Mg", 0.0268, 0.1326, 0.8773], ["Si", 0.3302, 0.2349, 0.6616], ["O", 0.9623, 0.9977, 0.6221], ["Mg", 0.5225, 0.3062, 0.9219], ["O", 0.5758, 0.3669, 0.7491], ["Si", 0.6141, 0.637, 0.516], ["Mg", 0.5871, 0.7782, 0.5947], ["Mg", 0.7752, 0.1978, 0.9406], ["Mg", 0.7937, 0.7973, 0.7035], ["O", 0.4922, 0.4297, 0.8281], ["O", 0.8775, 0.8991, 0.5321], ["Si", 0.8545, 0.5909, 0.7629], ["N", 0.6903, 0.3178, 0.9088], ["O", 0.1293, 0.5658, 0.4716], ["N", 0.7477, 0.5456, 0.9418], ["Mg", 0.7515, 0.6892, 0.8491], ["O", 0.2606, 0.8829, 0.8708], ["Si", 0.0091, 0.2557, 0.567], ["Si", 0.1406, 0.6831, 0.4972], ["O", 0.7427, 0.8714, 0.7586], ["Si", 0.4735, 0.972, 0.7748], ["Mg", 0.8112, 0.8849, 0.9065], ["O", 0.3347, 0.2781, 0.8045], ["O", 0.0676, 0.9755, 0.8986], ["O", 0.0345, 0.4911, 0.9381], ["Si", 0.3986, 0.3339, 0.5165], ["N", 0.3376, 0.4237, 0.5502], ["Si", 0.8044, 0.0645, 0.8569], ["Mg", 0.0362, 0.8102, 0.9008], ["O", 0.4626, 0.8601, 0.6224], ["Si", 0.9791, 0.374, 0.921], ["Mg", 0.015, 0.6272, 0.8343], ["O", 0.4618, 0.4055, 0.4786], ["Si", 0.742, 0.8499, 0.5329], ["O", 0.6301, 0.5197, 0.5469], ["O", 0.075, 0.2868, 0.8992], ["O", 0.3055, 0.2512, 0.4944], ["O", 0.1761, 0.6381, 0.5408], ["O", 0.9144, 0.461, 0.7732], ["Mg", 0.4594, 0.7685, 0.8162], ["Mg", 0.8868, 0.3563, 0.8248], ["O", 0.1424, 0.1473, 0.4462], ["Mg", 0.15, 0.3632, 0.8463], ["O", 0.7454, 0.2807, 0.4937], ["O", 0.8466, 0.1687, 0.6504], ["O", 0.2864, 0.4739, 0.759], ["O", 0.3596, 0.0472, 0.7722], ["N", 0.9065, 0.3618, 0.5708], ["Mg", 0.3257, 0.7332, 0.5419], ["Mg", 0.1194, 0.0841, 0.6192], ["Si", 0.9042, 0.0454, 0.6624], ["O", 0.6102, 0.1068, 0.4575], ["O", 0.5155, 0.2711, 0.5348], ["O", 0.3649, 0.9064, 0.9829], ["O", 0.6695, 0.7949, 0.8938], ["Mg", 0.661, 0.1175, 0.514], ["O", 0.6298, 0.1626, 0.6968], ["O", 0.1057, 0.7021, 0.6535], ["N", 0.459, 0.839, 0.7549], ["Si", 0.9716, 0.4744, 0.5935], ["Si", 0.3405, 0.4614, 0.9156], ["O", 0.5709, 0.5135, 0.6912], ["O", 0.6781, 0.1247, 0.9817], ["O", 0.4683, 0.1794, 0.9538], ["Mg", 0.8041, 0.2294, 0.5927], ["O", 0.2276, 0.9395, 0.6151], ["N", 0.2789, 0.383, 0.9514], ["O", 0.1851, 0.6713, 0.7501], ["Si", 0.2188, 0.9472, 0.5657], ["Mg", 0.2773, 0.7159, 0.8689], ["N", 0.0506, 0.9905, 0.4887], ["O", 0.4554, 0.7332, 0.8762], ["Si", 0.4976, 0.1482, 0.6849], ["O", 0.727, 0.5801, 0.6404], ["Mg", 0.5665, 0.2209, 0.5902], ["Si", 0.4064, 0.3295, 0.8415], ["O", 0.0398, 0.3498, 0.7148], ["O", 0.249, 0.7577, 0.4858], ["O", 0.1295, 0.1547, 0.9817], ["Mg", 0.8938, 0.3461, 0.5086], ["Mg", 0.4082, 0.0233, 0.9444], ["O", 0.3053, 0.3795, 0.8721], ["O", 0.9634, 0.4602, 0.6415], ["O", 0.691, 0.5267, 0.8637], ["Mg", 0.6718, 0.9485, 0.806], ["O", 0.0148, 0.7477, 0.4996], ["Mg", 0.4596, 0.551, 0.5745], ["Si", 0.4007, 0.7354, 0.6331], ["O", 0.0931, 0.2521, 0.6063], ["O", 0.8151, 0.96, 0.684], ["Mg", 0.5593, 0.56, 0.9561], ["Mg", 0.9735, 0.1428, 0.784], ["O", 0.6811, 0.3279, 0.6129], ["Mg", 0.8903, 0.6269, 0.5197], ["Mg", 0.5144, 0.0526, 0.8651], ["Mg", 0.2978, 0.7901, 0.7362], ["N", 0.505, 0.7118, 0.5376], ["O", 0.7618, 0.3945, 0.7015], ["N", 0.8907, 0.4295, 0.884], ["Si", 0.611, 0.6253, 0.664], ["N", 0.3925, 0.2297, 0.708], ["O", 0.6487, 0.9357, 0.5128], ["Si", 0.0128, 0.887, 0.5171], ["O", 0.1047, 0.8697, 0.5545], ["O", 0.1726, 0.0938, 0.8482], ["O", 0.5054, 0.9416, 0.9082], ["Mg", 0.7356, 0.0338, 0.7287], ["O", 0.3212, 0.6606, 0.8123], ["N", 0.6329, 0.7421, 0.6917], ["Mg", 0.1754, 0.4672, 0.5272], ["O", 0.2709, 0.0743, 0.9166], ["O", 0.5985, 0.6783, 0.815], ["O", 0.4305, 0.9192, 0.4602], ["O", 0.1351, 0.5206, 0.8105], ["Mg", 0.6457, 0.4782, 0.8062], ["O", 0.1438, 0.1075, 0.7526], ["O", 0.0756, 0.2914, 0.5255], ["Mg", 0.7271, 0.4795, 0.5946], ["Mg", 0.0852, 0.4089, 0.7657], ["Mg", 0.0669, 0.6609, 0.7071], ["Mg", 0.8858, 0.8459, 0.7894], ["Mg", 0.8874, 0.3275, 0.7332], ["Mg", 0.6679, 0.2286, 0.7656], ["Mg", 0.9142, 0.6044, 0.9214], ["N", 0.5411, 0.737, 0.954], ["Mg", 0.6261, 0.7207, 0.7567], ["O", 0.1806, 0.9152, 0.7142], ["Si", 0.2403, 0.5821, 0.7838], ["O", 0.037, 0.7206, 0.9524], ["O", 0.8148, 0.9357, 0.8382], ["O", 0.4808, 0.2279, 0.8642], ["O", 0.9319, 0.1444, 0.5623], ["Mg", 0.7177, 0.7258, 0.9505], ["O", 0.0472, 0.2918, 0.8068], ["N", 0.4518, 0.1809, 0.6353], ["Mg", 0.6491, 0.2643, 0.8547]]}, "structure_after_r2scan": {"lattice_angstrom": [[11.771, 0.0, 0.0], [0.0, 11.771, 0.0], [0.0, 0.0, 33.646]], "sites_fractional": [["Al", 0.0444, 0.0306, 0.438], ["In", 0.2628, 0.2523, 0.4317], ["Al", 0.0011, 0.5139, 0.4437], ["In", 0.3028, 0.8105, 0.4317], ["Al", 0.5154, 0.0066, 0.4343], ["In", 0.7164, 0.2249, 0.4336], ["Al", 0.499, 0.5007, 0.441], ["In", 0.7118, 0.7052, 0.4423], ["As", 0.1108, 0.3839, 0.3974], ["As", 0.3978, 0.1285, 0.3901], ["As", 0.122, 0.8802, 0.3935], ["As", 0.3888, 0.6302, 0.3963], ["As", 0.609, 0.3789, 0.3931], ["As", 0.8881, 0.1279, 0.3972], ["As", 0.6229, 0.865, 0.3948], ["As", 0.8879, 0.6355, 0.3984], ["Al", 1.0, 0.2528, 0.3517], ["In", 0.2532, 0.0054, 0.3486], ["Al", 0.0035, 0.7537, 0.3507], ["In", 0.2494, 0.5053, 0.3518], ["Al", 0.5042, 0.2545, 0.3476], ["In", 0.7551, 0.9997, 0.3515], ["Al", 0.5035, 0.7495, 0.3499], ["In", 0.7557, 0.5039, 0.3516], ["As", 0.1142, 0.125, 0.3061], ["As", 0.3858, 0.375, 0.3061], ["As", 0.1142, 0.625, 0.3061], ["As", 0.3858, 0.875, 0.3061], ["As", 0.6142, 0.125, 0.3061], ["As", 0.8858, 0.375, 0.3061], ["As", 0.6142, 0.625, 0.3061], ["As", 0.8858, 0.875, 0.3061], ["Al", 0.0, 0.0, 0.2624], ["In", 0.25, 0.25, 0.2624], ["Al", 0.0, 0.5, 0.2624], ["In", 0.25, 0.75, 0.2624], ["Al", 0.5, 0.0, 0.2624], ["In", 0.75, 0.25, 0.2624], ["Al", 0.5, 0.5, 0.2624], ["In", 0.75, 0.75, 0.2624], ["As", 0.1142, 0.375, 0.2187], ["As", 0.3858, 0.125, 0.2187], ["As", 0.1142, 0.875, 0.2187], ["As", 0.3858, 0.625, 0.2187], ["As", 0.6142, 0.375, 0.2187], ["As", 0.8858, 0.125, 0.2187], ["As", 0.6142, 0.875, 0.2187], ["As", 0.8858, 0.625, 0.2187], ["Al", 0.0, 0.25, 0.1749], ["In", 0.25, 0.0, 0.1749], ["Al", 0.0, 0.75, 0.1749], ["In", 0.25, 0.5, 0.1749], ["Al", 0.5, 0.25, 0.1749], ["In", 0.75, 0.0, 0.1749], ["Al", 0.5, 0.75, 0.1749], ["In", 0.75, 0.5, 0.1749], ["As", 0.1142, 0.125, 0.1312], ["As", 0.3858, 0.375, 0.1312], ["As", 0.1142, 0.625, 0.1312], ["As", 0.3858, 0.875, 0.1312], ["As", 0.6142, 0.125, 0.1312], ["As", 0.8858, 0.375, 0.1312], ["As", 0.6142, 0.625, 0.1312], ["As", 0.8858, 0.875, 0.1312], ["Al", 0.0006, 0.9985, 0.0886], ["In", 0.2493, 0.2525, 0.0883], ["Al", 0.997, 0.5056, 0.0873], ["In", 0.2469, 0.7479, 0.0847], ["Al", 0.4973, 0.0005, 0.0891], ["In", 0.7489, 0.2503, 0.0853], ["Al", 0.5032, 0.4991, 0.0838], ["In", 0.7496, 0.7434, 0.085], ["As", 0.1009, 0.3692, 0.0465], ["As", 0.3894, 0.1275, 0.0456], ["As", 0.0937, 0.8683, 0.0418], ["As", 0.3843, 0.6231, 0.0377], ["As", 0.6159, 0.3686, 0.0343], ["As", 0.8886, 0.1177, 0.0455], ["As", 0.5997, 0.871, 0.046], ["As", 0.8875, 0.619, 0.0386], ["Al", 0.0064, 0.2315, 0.9992], ["In", 0.225, 0.0162, 0.0093], ["Al", 0.9534, 0.781, 0.9912], ["In", 0.2609, 0.4575, 0.0051], ["Al", 0.5477, 0.1867, 0.9981], ["In", 0.7574, 0.977, 0.006], ["Al", 0.4576, 0.7985, 0.9958], ["In", 0.8013, 0.4471, 0.9933], ["N", 0.4765, 0.4714, 0.9146], ["Si", 0.5298, 0.8056, 0.9082], ["N", 0.7011, 0.5571, 0.7561], ["Mg", 0.2184, 0.3556, 0.5921], ["O", 0.5799, 0.0533, 0.7646], ["O", 0.8153, 0.1764, 0.7509], ["N", 0.7294, 0.716, 0.5115], ["Mg", 0.1419, 0.1375, 0.5047], ["O", 0.9776, 0.9605, 0.7653], ["Mg", 0.8266, 0.9993, 0.5826], ["O", 0.1804, 0.0806, 0.5594], ["Mg", 0.2098, 0.2269, 0.9386], ["N", 0.4958, 0.6386, 0.6276], ["N", 0.9106, 0.3046, 0.9623], ["O", 0.4381, 0.0142, 0.6887], ["Mg", 0.1341, 0.613, 0.929], ["Si", 0.0673, 0.0024, 0.7323], ["N", 0.8283, 0.8491, 0.9688], ["N", 0.6025, 0.5792, 0.4689], ["O", 0.911, 0.4889, 0.4843], ["O", 0.2275, 0.1249, 0.6607], ["Mg", 0.6092, 0.3855, 0.5071], ["O", 0.3227, 0.9014, 0.546], ["O", 0.8812, 0.7413, 0.8882], ["O", 0.106, 0.6861, 0.8761], ["Si", 0.1964, 0.9999, 0.8847], ["O", 0.0027, 0.0596, 0.694], ["O", 0.8082, 0.0585, 0.905], ["O", 0.6819, 0.1155, 0.5718], ["Mg", 0.3693, 0.0081, 0.6321], ["Mg", 0.1357, 0.6413, 0.6023], ["O", 0.0939, 0.4768, 0.5839], ["Mg", 0.5145, 0.5736, 0.8644], ["O", 0.8952, 0.1419, 0.8388], ["Mg", 0.8427, 0.54, 0.6748], ["Mg", 0.0704, 0.3421, 0.6612], ["O", 0.2456, 0.3477, 0.6481], ["Mg", 0.2821, 0.0787, 0.7185], ["O", 0.8828, 0.5735, 0.5753], ["Si", 0.7434, 0.4509, 0.9011], ["Mg", 0.2387, 0.1391, 0.7993], ["O", 0.281, 0.5867, 0.9099], ["O", 0.7132, 0.8529, 0.5814], ["O", 0.6664, 0.1019, 0.8445], ["Mg", 0.1742, 0.8389, 0.6594], ["O", 0.4977, 0.942, 0.8221], ["Mg", 0.4911, 0.8534, 0.6951], ["O", 0.3311, 0.7711, 0.677], ["Mg", 0.3912, 0.3548, 0.7514], ["N", 0.89, 0.6526, 0.718], ["Mg", 0.7081, 0.2713, 0.6655], ["O", 0.7202, 0.3315, 0.8113], ["O", 0.295, 0.6942, 0.6008], ["Si", 0.6438, 0.4601, 0.7255], ["Mg", 0.4732, 0.8797, 0.5145], ["N", 0.8672, 0.6775, 0.8034], ["Mg", 0.0264, 0.1387, 0.8743], ["Si", 0.3162, 0.2356, 0.6609], ["O", 0.9528, 0.9942, 0.6242], ["Mg", 0.5166, 0.3065, 0.9224], ["O", 0.5674, 0.3655, 0.7494], ["Si", 0.6015, 0.6357, 0.5161], ["Mg", 0.5758, 0.7763, 0.5959], ["Mg", 0.7707, 0.1982, 0.9411], ["Mg", 0.7809, 0.7985, 0.7035], ["O", 0.4862, 0.432, 0.8285], ["O", 0.865, 0.8968, 0.5332], ["Si", 0.8452, 0.592, 0.7627], ["N", 0.6858, 0.3204, 0.9101], ["O", 0.118, 0.567, 0.4725], ["N", 0.7431, 0.5485, 0.9428], ["Mg", 0.7434, 0.6915, 0.8493], ["O", 0.2537, 0.8829, 0.8729], ["Si", 0.9949, 0.2466, 0.5663], ["Si", 0.1281, 0.6855, 0.4978], ["O", 0.7314, 0.8721, 0.7585], ["Si", 0.4634, 0.9719, 0.7745], ["Mg", 0.8055, 0.8845, 0.9064], ["O", 0.3338, 0.2773, 0.8039], ["O", 0.0614, 0.9808, 0.8981], ["O", 0.0299, 0.4931, 0.9393], ["Si", 0.3856, 0.3361, 0.5165], ["N", 0.3233, 0.4264, 0.5498], ["Si", 0.7958, 0.0631, 0.8571], ["Mg", 0.0337, 0.814, 0.901], ["O", 0.4503, 0.8589, 0.6228], ["Si", 0.974, 0.3764, 0.922], ["Mg", 0.0045, 0.6341, 0.8355], ["O", 0.4505, 0.4058, 0.4785], ["Si", 0.7303, 0.8472, 0.5336], ["O", 0.6162, 0.5186, 0.5467], ["O", 0.07, 0.2895, 0.9], ["O", 0.2931, 0.2523, 0.4947], ["O", 0.162, 0.6413, 0.5416], ["O", 0.9069, 0.4624, 0.7724], ["Mg", 0.4512, 0.7689, 0.8162], ["Mg", 0.8805, 0.3661, 0.8247], ["O", 0.1398, 0.139, 0.4453], ["Mg", 0.1395, 0.3728, 0.8479], ["O", 0.7346, 0.2769, 0.4947], ["O", 0.8363, 0.1686, 0.6508], ["O", 0.2722, 0.4722, 0.7605], ["O", 0.3483, 0.0448, 0.7715], ["N", 0.8945, 0.353, 0.5703], ["Mg", 0.3139, 0.7329, 0.5427], ["Mg", 0.1073, 0.083, 0.6194], ["Si", 0.8933, 0.046, 0.6636], ["O", 0.6038, 0.1038, 0.4581], ["O", 0.5012, 0.2735, 0.5355], ["O", 0.3622, 0.9073, 0.984], ["O", 0.6646, 0.7926, 0.8946], ["Mg", 0.6545, 0.1128, 0.5146], ["O", 0.6171, 0.1613, 0.6947], ["O", 0.0942, 0.7003, 0.6539], ["N", 0.4497, 0.8382, 0.7553], ["Si", 0.9551, 0.467, 0.5928], ["Si", 0.3357, 0.4617, 0.9155], ["O", 0.5589, 0.5137, 0.6923], ["O", 0.6773, 0.127, 0.9836], ["O", 0.4681, 0.1787, 0.9547], ["Mg", 0.7897, 0.2261, 0.5924], ["O", 0.2148, 0.9395, 0.6149], ["N", 0.2755, 0.3811, 0.9513], ["O", 0.1752, 0.6724, 0.751], ["Si", 0.2062, 0.9475, 0.5655], ["Mg", 0.2719, 0.7161, 0.8698], ["N", 0.0337, 0.9903, 0.4881], ["O", 0.4494, 0.7352, 0.8768], ["Si", 0.4842, 0.1485, 0.684], ["O", 0.7134, 0.5794, 0.6407], ["Mg", 0.5532, 0.2217, 0.5902], ["Si", 0.4005, 0.3315, 0.8414], ["O", 0.0323, 0.3463, 0.7153], ["O", 0.2372, 0.7588, 0.4863], ["O", 0.1251, 0.1554, 0.9827], ["Mg", 0.8848, 0.3422, 0.508], ["Mg", 0.4065, 0.024, 0.9452], ["O", 0.2987, 0.3832, 0.8714], ["O", 0.9498, 0.4552, 0.6411], ["O", 0.6855, 0.5295, 0.865], ["Mg", 0.6627, 0.9515, 0.8052], ["O", 0.0014, 0.7476, 0.5], ["Mg", 0.4476, 0.5502, 0.575], ["Si", 0.3882, 0.7348, 0.6338], ["O", 0.0802, 0.2488, 0.6053], ["O", 0.8023, 0.9611, 0.6841], ["Mg", 0.5555, 0.5621, 0.9542], ["Mg", 0.9616, 0.1449, 0.7837], ["O", 0.6695, 0.3286, 0.6124], ["Mg", 0.8764, 0.623, 0.5199], ["Mg", 0.5082, 0.0549, 0.8647], ["Mg", 0.2874, 0.7922, 0.7367], ["N", 0.4929, 0.7106, 0.5379], ["O", 0.7515, 0.3953, 0.7014], ["N", 0.8862, 0.4328, 0.8851], ["Si", 0.598, 0.6244, 0.6643], ["N", 0.3797, 0.2306, 0.7072], ["O", 0.6377, 0.9335, 0.5136], ["Si", 0.9988, 0.8873, 0.5171], ["O", 0.0913, 0.8719, 0.5543], ["O", 0.1758, 0.0971, 0.8495], ["O", 0.503, 0.9433, 0.9082], ["Mg", 0.7203, 0.0375, 0.7274], ["O", 0.3123, 0.6598, 0.8131], ["N", 0.6202, 0.7422, 0.6916], ["Mg", 0.1641, 0.4721, 0.5265], ["O", 0.2652, 0.0728, 0.9193], ["O", 0.5886, 0.6751, 0.8154], ["O", 0.4223, 0.9176, 0.4606], ["O", 0.1235, 0.5239, 0.8118], ["Mg", 0.6386, 0.4834, 0.807], ["O", 0.1335, 0.1085, 0.7535], ["O", 0.0581, 0.2811, 0.5241], ["Mg", 0.7182, 0.4822, 0.594], ["Mg", 0.0797, 0.4074, 0.7659], ["Mg", 0.0564, 0.663, 0.708], ["Mg", 0.8745, 0.8459, 0.7889], ["Mg", 0.8781, 0.3294, 0.7327], ["Mg", 0.6609, 0.2313, 0.7683], ["Mg", 0.9098, 0.607, 0.9214], ["N", 0.5355, 0.7385, 0.9543], ["Mg", 0.6154, 0.7202, 0.7566], ["O", 0.1671, 0.9155, 0.7146], ["Si", 0.229, 0.5831, 0.7848], ["O", 0.0339, 0.7247, 0.9529], ["O", 0.8033, 0.9341, 0.8386], ["O", 0.4748, 0.2311, 0.865], ["O", 0.9173, 0.1352, 0.5635], ["Mg", 0.7123, 0.7277, 0.9517], ["O", 0.0393, 0.2939, 0.8088], ["N", 0.4364, 0.1803, 0.6347], ["Mg", 0.6441, 0.2681, 0.8557]]}, "definitions": "The barrier for holes is the channel's valence edge less the insulator's, and that for electrons is the insulator's conduction edge less the channel's. By our own rule, the glass's valence edge passes over one filled level for every 20 anions, which in oxides usually puts it 0.2 to 0.7 eV under the highest, and with nitrogen can put it further. Its conduction edge passes over up to as many empty levels that are spread over fewer than ten atoms.", "run_times": ["r²SCAN and HSE06 on the channel's crystal in our DFT code (8 atoms): 322 s on 16 vCPUs (Intel Xeon).", "melt, quench and vibrations of the glass with PET-MAD, 6 runs (131 atoms): 1,173 to 3,138 s each on 4 vCPUs (AMD EPYC, Intel Xeon).", "r²SCAN relaxation of the glass in our DFT code, 6 runs (131 atoms): 105 to 505 s each on 16 vCPUs (AMD EPYC, Intel Xeon).", "levels of the glass in our DFT code, once with HSE06 and twice with dielectric-dependent PBE0, 6 runs (131 atoms): 278 to 562 s each on 16 vCPUs (AMD EPYC, Intel Xeon).", "melt and quench of the insulator on the channel with PET-MAD, 10 runs (280 atoms): 535 to 1,618 s each on 16 vCPUs (AMD EPYC, Intel Xeon).", "r²SCAN relaxation of the stack in our DFT code, 10 runs (280 atoms): 223 to 1,150 s each on 16 vCPUs (AMD EPYC, Intel Xeon)."]}